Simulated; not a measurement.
{"film": "amorphous In₂O₃", "defect": "one added H", "method": "Plane-wave PAW DFT in VASP 6.6.1, with the potentials In_d, Ga_d_GW, Zn, O and H, at 450 eV, in a periodic amorphous cell of about 72 metal atoms, made self-consistent at the one k-point (¼, ¼, ¼). Each run begins with a rough one in PBEsol, which in a charged cell gives a BRMIX warning, as it starts from neutral atoms. Every run is a single point at a structure that r²SCAN relaxed in our DFT code, in a cell that a learned potential had quenched. A defect's structure is a minimum from a search about one site. It needn't be the lowest there, nor its charge the stable one. The cell has one defect for about 100 O, and a uniform background cancels any charge. Its O are matched to the perfect film's by the least movement, which also names any vacant site, and a distance from the defect is from the nearest of that site and its H. r²SCAN and LAK are meta-GGAs, and HSE06 is a screened hybrid. A quadrupole coupling, as NMR sees it, is C_Q = eQV_zz/h, where V_zz is the largest principal value in size of the electric field gradient at the nucleus, with the atoms at rest and no spin. η is that tensor's asymmetry, from 0 to 1, and near 1 the sign of C_Q means little. Q is 2.85783 for ²H, −25.58 for ¹⁷O, 772 for ¹¹⁵In, 107 for ⁷¹Ga and 122 for ⁶⁷Zn, in mb (Pyykkö, Mol. Phys. 116, 1328, 2018), the last good to 8%. The cores are frozen, so their polarisation is left out. The atoms described are any H, any hydroxyl's O, the nearest metal to any H on metal and, where electrons are trapped, the nearby metal or pair of metals whose spheres gain most s electrons in r²SCAN. Beside an H, those must also match the metals that hold the electrons in our DFT code. If that leaves no O or no metal, the most changed one is added, which is that within 4 Å whose 1s level the defect moves most, up or down. In, Ga and Zn count as bonded to O within 2.65, 2.35 and 2.5 Å, and to H within 2.45, 2.2 and 2.25, and H to O within 1.3.", "film's_making": "The film is modelled by 7 cubic, periodic and stoichiometric cells of 180 atoms, with no surface and no hydrogen of their own. A learned potential cooled each from a melt, at 30 K/ps from 1,900 to 700 K, at no pressure. Most compositions were cooled more slowly, but those like this one then tend to crystallise. 5 more of this film's cells were dropped for beginning to crystallise. r²SCAN relaxed the cells to zero pressure, though a cube keeps a shear stress of about 1 GPa, and aged them: it put a vacancy (neutral, and +2) or a proton at each O, or a hydride beside each metal atom, relaxed, undid that and relaxed again, and kept any form that was over 0.04 eV lower with no O–O or metal–metal bond. A wider search can still find lower ones. A sputtered or ALD film isn't made so, and its structure may differ.", "known_errors": "Against PySCF's r²SCAN with all electrons in 11 small molecules, the gradients at In, Ga and Zn were on average 10 to 12% too small with the usual potentials, and 2 to 4% with semicore ones, which free the next s and p shells. With either they were about 4% too small at O, and 3% too large at H. In four cells of amorphous InGaZnO₄, semicore potentials raised In's by 10%, Ga's by 9% and Zn's by 4%. No value here is corrected for that. In five defects' cells with the usual potentials, a cutoff of 600 eV or four k-points moved an element's in r²SCAN by under 1% on average. No larger cell was tried, and no second code has repeated a film.", "lab_check": "Against seven measured couplings of Zn, Ga and O in crystalline oxides and hydroxides, r²SCAN's median miss was 20%, which misses our bar of 15%, LAK's 20% and HSE06's 18%. r²SCAN's were 20 to 26% too small at three Ga, 43% at the one Zn, and up to 17% too large at three O. With semicore potentials, which we tried afterwards, its median miss was 18%. We found none at In or H, or in a film.", "series": "Quadrupole couplings: added H atoms in amorphous In₂O₃", "cell": {"name": "cell 7, site 129", "atoms_with_no_defect": "In72 O108", "side_Å": 13.59, "film's_density_g/cm³": 6.77}, "charge": "−1", "hydrogen_is": "H on metal", "atoms_within_4_Å_of_the_defect_or_described_below,_by_their_numbers_in_this_cell,_xyz_in_Å": "H 180: 0.00 0.00 0.00; In 24: 0.46 1.54 -0.68; In 1: -1.89 -1.08 -0.44; O 162: -0.58 -0.87 -2.14; O 145: -1.53 -0.92 1.70; O 129: 2.04 -1.48 0.39; In 11: 0.50 -1.86 1.77; O 148: -0.57 2.41 0.92; In 55: 1.12 -2.04 -1.50; O 176: -0.44 -2.73 -0.08; O 151: 0.84 0.08 2.74; In 27: -1.08 1.06 2.52; O 75: 2.47 1.77 -0.23; O 164: -3.28 0.49 -0.08; O 168: 0.20 2.14 -2.63; O 116: 2.64 -0.80 -2.11; In 31: 3.64 -0.07 -0.40; In 34: -0.65 0.56 -3.75", "about_this_form": ["This form came from a search for H on metal, which usually isn't the lowest at this charge: in r²SCAN a hydroxyl beside a metal–metal bond is often lower."], "nuclei": [{"nucleus": "²H of atom 180", "is": "an H on metal", "neighbours_(and_how_many_O_each_metal_has)": "In at 1.75 Å (3 O), In at 2.23 Å (6 O); nearest O at 2.38 and 2.46 Å", "C_Q_MHz": {"r²SCAN": 0.063, "LAK": 0.065, "HSE06": 0.063}, "η": {"r²SCAN": 0.11, "LAK": 0.1, "HSE06": 0.13}}, {"nucleus": "¹⁷O of atom 162", "is": "the most changed O within 4 Å", "neighbours_(and_how_many_O_each_metal_has)": "In at 2.15 Å (5 O), In at 2.16 Å (6 O), In at 2.16 Å (6 O), In at 2.33 Å (6 O)", "from_the_defect_Å": 2.38, "in_the_perfect_film": "In at 2.12 Å (4 O), In at 2.18 Å (6 O), In at 2.25 Å (6 O), In at 2.28 Å (5 O)", "moved_from_there_Å": 0.86, "in_the_perfect_film_in_r²SCAN": {"C_Q_MHz": 1.55, "η": 0.67}, "C_Q_MHz": {"r²SCAN": 2.41, "LAK": 2.32, "HSE06": 2.51}, "η": {"r²SCAN": 0.73, "LAK": 0.71, "HSE06": 0.76}}, {"nucleus": "¹¹⁵In of atom 24", "is": "the nearest metal to an H on metal", "neighbours": "O at 2.05, 2.07 and 2.10 Å; H at 1.75 Å; nearest metal In at 3.40 Å", "from_the_defect_Å": 1.75, "in_the_perfect_film": "O at 2.04, 2.04, 2.05 and 2.12 Å; nearest metal In at 3.21 Å", "moved_from_there_Å": 0.16, "in_the_perfect_film_in_r²SCAN": {"C_Q_MHz": 259, "η": 0.79}, "C_Q_MHz": {"r²SCAN": -234, "LAK": -233, "HSE06": -244}, "η": {"r²SCAN": 0.38, "LAK": 0.37, "HSE06": 0.4}}], "other_atoms_within_4_Å": {"columns": "the atom (and its neighbours), its distance from the defect in Å, C_Q in MHz in the perfect film in r²SCAN, the same here in r²SCAN, LAK and HSE06, and η here in r²SCAN", "rows": ["In 1 (6 O and 1 H, was 6 O) 2.23 167 229 227 239 0.42", "O 145 (In4) 2.47 1.34 1.21 1.17 1.25 0.48", "O 129 (In4) 2.55 -1.91 -1.60 -1.45 -1.73 0.30", "In 11 (6 O) 2.62 -224 -200 -199 -210 0.20", "O 148 (In3) 2.64 4.33 3.39 3.22 3.54 0.49", "In 55 (6 O) 2.76 146 143 143 149 0.72", "O 176 (In4) 2.77 -1.87 -1.75 -1.60 -1.88 0.21", "O 151 (In4) 2.86 1.10 1.19 -1.10 1.24 0.95", "In 27 (6 O) 2.94 119 -130 -128 -138 0.89", "O 75 (In3) 3.04 5.55 5.32 4.84 5.64 0.34", "O 164 (In3) 3.32 3.47 4.28 3.97 4.53 0.45", "O 168 (In3) 3.39 6.21 6.58 6.09 6.89 0.50", "O 116 (In3) 3.47 5.12 4.94 4.42 5.26 0.34", "In 31 (6 O) 3.67 92 112 112 119 0.64", "In 34 (5 O) 3.84 374 260 256 274 0.82"]}, "run_times": ["r²SCAN ground state, with core levels and field gradients, in VASP, 2 runs (180 to 181 atoms): 474 to 506 s each on 16 vCPUs (AMD EPYC, Intel Xeon).", "LAK ground state, with core levels and field gradients, in VASP (181 atoms): 924 s on 16 vCPUs (Intel Xeon).", "HSE06 ground state, with core levels and field gradients, in VASP (181 atoms): 3,244 s on 16 vCPUs (AMD EPYC)."]}